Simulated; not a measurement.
{"formula": "ZnCO3", "space_group": "R-3c", "property": "relaxed structure and ground state", "method": {"name": "rVV10", "program": "VASP 6.6.1", "in_general": "The crystal is relaxed with density functional theory in VASP, a plane-wave PAW code, using rVV10, a nonlocal van der Waals functional, with spin. DFT starts from a learned potential's guess (PET-MAD or PET-OMat) where that lies near the starting structure, and from the starting structure too where the guess goes far. A few collinear magnetic orders are tried wherever a moment survives, and the relaxation keeps the starting symmetry unless such an order lowers it. All this is at 0 K, for perfectly ordered crystals, without zero-point energy, spin–orbit coupling or a Hubbard U. VASP gives the energies, forces and stresses, and our own optimiser moves the atoms and the cell, with the stress corrected for the finite cutoff."}, "values": {"volume_Å3_per_atom": 9.71, "density_g_per_cm3": 4.29, "formation_energy_eV_per_atom": -1.534, "band_gap_eV": 3.5, "least_direct_gap_eV": 4.39, "magnetic_order": "none"}, "structure": {"cell": {"a": 4.719, "c": 15.113}, "sites": [["Zn", "6b", 0, 0, 0], ["C", "6a", 0, 0, 0.25], ["O", "18e", 0.2752, 0, 0.25]], "relaxed_in": "rVV10", "starting_structure": "a measured one from the Crystallography Open Database", "before_relaxation": {"space_group": "R-3c", "cell": {"a": 4.653, "c": 15.025}, "sites": [["Zn", "6b", 0, 0, 0], ["C", "6a", 0, 0, 0.25], ["O", "18e", 0.2764, 0, 0.25]]}}, "measured": ["Measured at an unlisted temperature: a = 4.653 Å and c = 15.025 Å (American Mineralogist 46, 1283, 1961; COD 9000099). The relaxed volume is 3.5% larger. In the measured cell, the relaxed fractional coordinates put every atom within 0.01 Å of its measured place."], "notes_on_the_results": {"notes": ["Relaxed ZnCO₃: space group R-3c, 10 atoms in the primitive cell, 9.71 Å³ per atom, 4.29 g/cm³", "Neighbours: Zn has 6 O at 2.14 Å [ZnO₆ octahedron]. C has 3 O at 1.30 Å. O has 1 C at 1.30 Å and 2 Zn at 2.14 Å. The shortest Zn–Zn distance is 3.71 Å.", "Formation energy: −1.534 eV per atom, from hcp Zn (space group P6_3/mmc), graphite (space group P6_3/mmc) and O₂ molecules.", "Magnetism: no moments survive from a start with parallel spins.", "Band gap (rVV10): 3.50 eV, indirect, from the zone-boundary point k = (0, 0.5, 1) to a point near k = (0, 0, 0.88). The least direct gap is 4.39 eV, at a point near k = (0, 0, 0.46). Here k is in the reciprocal axes of the conventional cell."]}, "run_times": {"this_calculation": ["VASP, rVV10 single point, 2 runs (10 atoms): 28 s (4×4×4 k-mesh, spin-polarised, light settings) and 39 s (200 k-points) on 16 vCPUs.", "The learned potential PET-OMat, finite-difference Hessian to precondition DFT's relaxation (10 atoms): 17 s on 4 vCPUs (AMD EPYC).", "VASP, rVV10 relaxation (10 atoms, 4×4×4 k-mesh, 3 steps): 40 s on 16 vCPUs (AMD EPYC).", "VASP, rVV10 single point with band energies (10 atoms, 108 k-points, bands at 141 k-points): 64 s on 16 vCPUs (AMD EPYC).", "Together these used 47 vCPU-minutes."]}}